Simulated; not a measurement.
{"formula": "KPb2BiCl8", "space_group": "P2/m", "property": "effective masses", "method": {"name": "r²SCAN+rVV10 without spin–orbit coupling or phonons, as the bare bands' conductivity masses, averaged over each edge's carriers at 300 K", "program": "The DFT code and BoltzTraP2 26.3.1", "known_error": "Without spin–orbit coupling, masses in compounds of Tl, Pb, Bi, Po or At can be far off, and in our tests on two lead chalcogenides were about four times the measured ones or more."}, "notes": ["A carrier's mass is the harmonic mean over directions.", "The distance to the next band is the least at one k-point, among the states within 0.1 eV of the edge.", "Spin–orbit coupling on its heavy atoms can change the masses markedly.", "Coordinates of k are in the reciprocal axes of the conventional cell.", "The remaining notes are on the crystal's structure and ground state.", "Without spin–orbit coupling, the gap in r²SCAN+rVV10 of a compound of Pb, Bi or Po can be far wider than the real one, as it is in PbTe and Bi₂Te₃.", "With spin–orbit coupling a gap in r²SCAN+rVV10 is usually too narrow, so it needn't be nearer the real one than the gap without."], "values": {"electron_mass_mₑ": 0.69, "electron_masses_by_direction_mₑ": {"along [101]": 0.26, "along b": 3.7, "along [10−1]": 4.6}, "electron_density_of_states_mass_mₑ": 1.7, "effective_density_of_conduction_states_at_300_K_per_cm3": 5.4e+19, "conduction_bottom_at": "zone-boundary point k = (0, 0, 0.5)", "distance_to_the_next_conduction_band_eV": 0.04, "hole_mass_mₑ": 1.0, "hole_masses_by_direction_mₑ": {"at 2° from c": 0.88, "along b": 1.0, "at 2° from the normal to the bc plane": 1.2}, "hole_density_of_states_mass_mₑ": 0.98, "effective_density_of_valence_states_at_300_K_per_cm3": 2.4e+19, "valence_top_at": "zone-boundary point k = (0, 0.5, 0)", "distance_to_the_next_valence_band_eV": 0.58}, "structure": {"cell": {"a": 6.539, "b": 8.767, "c": 6.617, "beta": 90.36}, "sites": [["K", "1a", 0, 0, 0], ["Pb", "2l", 0.5, 0.247, 0.5], ["Bi", "1b", 0, 0.5, 0], ["Cl", "2m", 0.2604, 0, 0.6249], ["Cl", "2n", 0.2309, 0.5, 0.6568], ["Cl", "4o", 0.2497, 0.2763, 0.1407]], "relaxed_in": "r²SCAN+rVV10", "starting_structure": "a calculated one from the Alexandria database"}, "ground_state": {"method": "r²SCAN+rVV10", "program": "dft", "energy_above_hull_meV_per_atom": 65, "magnetic_order": "none"}, "run_times": {"this_property": ["r²SCAN+rVV10 single point with band energies, 6 runs (12 atoms, 36 k-points): from 10 s (bands at 52 k-points) to 32 s (bands at 320 k-points) on 16 vCPUs (Intel Xeon), summing to 1.9 min.", "BoltzTraP2, band interpolation and Boltzmann transport (12 atoms, 5 bands, 821 irreducible k-points): 33 s on 4 vCPUs (AMD EPYC).", "Together these used 33 vCPU-minutes."]}}